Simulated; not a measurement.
{"formula": "HfO2", "space_group": "Pbcn", "property": "orbital make-up of the electronic states", "method": {"name": "r²SCAN, with Löwdin's projections of the states", "program": "our DFT code", "known_error": "In our tests on 61 crystals, our DFT code and VASP agreed within 0.05 eV on a centre and 1 point on a share nine times in ten, but another choice of orbitals often changes a share by 10 to 60% of itself, and typically moves a centre by 0.1 eV, or by 0.3 for an early metal's d and 0.7 for a metal's p."}, "notes": ["Our DFT code projects the states on free atoms' orbitals, made orthogonal by Löwdin's method, and our own script averages over energy, so counts and shares are approximate.", "A shell's centre is the mean energy of the middle 80% of its filled states, over all its element's atoms, and its marks are the means around their 10% and 90% points. Its count includes its share of the bonds, so a formally empty shell has one too.", "What a shell has below the lowest energy that is counted, as in the 2s bands of N, O and F, is left out, so its count can be short.", "Energies are from the valence-band top, and states are counted down to −12 eV. A shell may have gaps between its marks, so its centre is a mean and needn't be a level. Weight in a distant band can pull a mark far out, and the centre too.", "The shares of the highest filled and the lowest empty state are means over any states that are degenerate with them. Those within 0.3 eV can differ, since a flatter band nearby can outweigh that state.", "The rest of the states lies in shells that aren't named, such as most elements' outer s, or in no orbital, as between the atoms. Most metals' empty p shells aren't projected on, so their neighbours' counts and shares take in part of that weight.", "These states are calculated without spin–orbit coupling, which would split Hf 5d.", "The remaining notes are on the crystal's structure and ground state.", "The gap in r²SCAN is typically 20 to 30% too narrow, by our tests."], "structure": {"cell": {"a": 4.904, "b": 5.741, "c": 5.223}, "sites": [["Hf", "4c", 0, 0.1779, 0.25], ["O", "8d", 0.2253, 0.1072, 0.5778]], "relaxed_in": "r²SCAN", "starting_structure": "a calculated one from the Alexandria database"}, "values": {"filled_shells": {"Hf 5d": {"electrons_per_atom": 1.6, "centre_eV": -2.98, "lower_mark_eV": -4.1, "upper_mark_eV": -1.1}, "O 2p": {"electrons_per_atom": 5.0, "centre_eV": -1.95, "lower_mark_eV": -3.9, "upper_mark_eV": -0.4}}, "shares_within_0.3_eV_of_the_valence_band_top_percent": {"O 2p": 95, "Hf 5d": 3, "the rest": 2}, "shares_within_0.3_eV_of_the_conduction_band_bottom_percent": {"Hf 5d": 83, "O 2p": 10, "the rest": 7}, "shares_of_the_highest_filled_state_percent": {"O 2p": 98, "Hf 5d": 1, "the rest": 2}, "shares_of_the_lowest_empty_state_percent": {"Hf 5d": 83, "O 2p": 10, "the rest": 8}}, "ground_state": {"method": "r²SCAN", "program": "our DFT code", "energy_above_hull_meV_per_atom": 27, "magnetic_order": "none"}, "notes_on_the_results": {"notes": ["The remaining notes are on the crystal's structure and ground state.", "The crystal lies 27 meV per atom above another structure of this formula, a measured one (COD 1528988) in space group P2_1/c."]}, "run_times": {"this_property": ["Our DFT code, r²SCAN single point with density of states (12 atoms, 5×5×5 k-mesh, 1,320-point k-mesh for the density of states): 17 s on 16 vCPUs (AMD EPYC)."]}}